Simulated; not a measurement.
{"formula": "YAu4Sb", "space_group": "F-43m", "property": "orbital make-up of the electronic states", "method": {"name": "r²SCAN, with Löwdin's projections of the states", "program": "our DFT code", "known_error": "In our tests on 61 crystals, our DFT code and VASP agreed within 0.05 eV on a centre and 1 point on a share nine times in ten, but another choice of orbitals often changes a share by 10 to 60% of itself, and typically moves a centre by 0.1 eV, or by 0.3 for an early metal's d and 0.7 for a metal's p."}, "notes": ["Our DFT code projects the states on free atoms' orbitals, made orthogonal by Löwdin's method, and our own script averages over energy, so counts and shares are approximate.", "A shell's centre is the mean energy of the middle 80% of its filled states, over all its element's atoms, and its marks are the means around their 10% and 90% points. Its count includes its share of the bonds, so a formally empty shell has one too.", "Energies are from the Fermi level, and states are counted down to −12 eV, or −17 for Y 4d, Sb 5s and Sb 5p. A shell may have gaps between its marks, so its centre is a mean and needn't be a level. Weight in a distant band can pull a mark far out, and the centre too.", "Densities of states are of both spins, and are converged to about 5%, except beside narrow peaks and in dips. Those at the Fermi level are averaged over about 0.1 eV, so beside a steep edge they take in its tail.", "The rest of the states lies in shells that aren't named, such as most elements' outer s, or in no orbital, as between the atoms. Most metals' empty p shells aren't projected on, so their neighbours' counts and shares take in part of that weight.", "The d shell of Y is wide enough to take in part of the neighbours' states, so its weight in the filled states and at the Fermi level can be too high.", "These states are calculated without spin–orbit coupling, which would split Au 5d and Sb 5p."], "structure": {"cell": {"a": 7.93}, "sites": [["Y", "4a", 0, 0, 0], ["Au", "16e", 0.6251, 0.6251, 0.6251], ["Sb", "4c", 0.25, 0.25, 0.25]], "relaxed_in": "r²SCAN", "starting_structure": "a calculated one from the Alexandria database"}, "values": {"filled_shells": {"Y 4d": {"electrons_per_atom": 1.9, "centre_eV": -3.62, "lower_mark_eV": -7.5, "upper_mark_eV": -0.6}, "Au 5d": {"electrons_per_atom": 9.7, "centre_eV": -4.85, "lower_mark_eV": -6.5, "upper_mark_eV": -3.0}, "Sb 5s": {"electrons_per_atom": 1.8, "centre_eV": -9.01, "lower_mark_eV": -10.5, "upper_mark_eV": -3.0}, "Sb 5p": {"electrons_per_atom": 3.7, "centre_eV": -3.03, "lower_mark_eV": -6.4, "upper_mark_eV": -0.6}}, "states_at_the_fermi_level_per_eV_per_atom": 0.14, "mean_states_per_eV_per_atom_in_ranges_from_the_fermi_level": {"−1.5 to 0 eV": 0.4, "−0.3 to 0 eV": 0.32, "0 to 0.3 eV": 0.11, "0 to 1.5 eV": 0.52}, "shares_at_the_fermi_level_percent": {"Y 4d": 28, "Sb 5p": 25, "Au 5d": 11, "Sb 5s": 2, "the rest": 35}, "states_at_the_fermi_level_per_eV_per_atom_of_its_element": {"Y 4d": 0.24, "Au 5d": 0.022, "Sb 5s": 0.014, "Sb 5p": 0.2}}, "ground_state": {"method": "r²SCAN", "program": "our DFT code", "energy_above_hull_meV_per_atom": 121, "magnetic_order": "none"}, "notes_on_the_results": {"notes": ["Within 1.5 eV of the Fermi level the density of states, per eV and atom and averaged over about 0.1 eV, is highest (0.97) at −1.35 eV. It stays above half of that from −1.88 to −1.23 eV, which reaches beyond those 1.5 eV. Within 1.5 eV of the Fermi level it is lowest (0.082) at +0.10 eV.", "The remaining notes are on the crystal's structure and ground state.", "Spin–orbit coupling takes the ground state's density of states at the Fermi level from 0.14 to 0.18 per eV per atom."]}, "run_times": {"this_property": ["Our DFT code, r²SCAN single point with density of states (6 atoms, 8×8×8 k-mesh, 14×14×14 k-mesh for the density of states): 48 s on 4 vCPUs (Intel Xeon)."]}}